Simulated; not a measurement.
{"formula": "HAsO2", "space_group": "Pna2_1", "property": "spin–orbit splittings at the band edges", "method": {"name": "r²SCAN with spin–orbit coupling", "program": "dft", "known_error": "In our tests on 11 semiconductors with no atom heavier than tellurium, r²SCAN's split-off energies were typically 5% under the measured ones (in Carrier and Wei, arXiv:cond-mat/0403409), while its gaps are usually too narrow, and its spin splittings have had only one test against measurement (Sakano et al., arXiv:1205.3005)."}, "notes": ["The bands, and so the gap, were made self-consistent with spin–orbit coupling, with no atom moved.", "Coordinates of k are in the reciprocal axes of the conventional cell.", "The remaining notes are on the crystal's structure and ground state.", "The gap in r²SCAN+rVV10 is typically 20 to 30% too narrow, by our tests."], "caution": "The crystal's structure or ground state is in some doubt; see the notes after the results.", "values": {"r²SCAN_gap_without_the_coupling_eV": 4.16, "r²SCAN_gap_with_the_coupling_eV": 4.12, "valence_top_at": "Γ", "conduction_bottom_at": "near k = (0, 0.21, 0)", "valence_spin_splitting_meV": 0, "valence_spin_splitting_coefficient_α_eV_Å": "under 0.05", "conduction_spin_splitting_meV": 55}, "structure": {"cell": {"a": 8.735, "b": 5.002, "c": 4.516}, "sites": [["H", "4a", 0.0222, 0.0252, 0], ["As", "4a", 0.1188, 0.4233, 0.2032], ["O", "4a", -0.0733, 0.9272, 0.6892], ["O", "4a", 0.0681, 0.4605, 0.5839]], "relaxed_in": "r²SCAN+rVV10", "starting_structure": "a calculated one from the Alexandria database"}, "ground_state": {"method": "r²SCAN+rVV10", "program": "dft", "energy_above_hull_meV_per_atom": 17, "magnetic_order": "none"}, "notes_on_the_results": {"notes": ["Without the coupling, neither edge is a threefold level that lies clear of the other bands, so no split-off energy is given.", "Spins at the valence edge: the band's two branches lie within 1 meV of each other. Near Γ they have no splitting that is linear in k, or one with a coefficient under 0.05 eV Å.", "Spins at the conduction edge: the band's two branches lie 55 meV apart, with their spins along [1 0 0]. The edge is a valley away from the k-points at which time reversal makes them meet, so it has no linear coefficient. Of such points the band comes nearest to the edge at Γ, 51 meV higher, near which its branches part by 2αk, with α of 0.12 eV Å along [0 1 0] and next to nothing across it.", "The remaining notes are on the crystal's structure and ground state.", "The crystal's relaxation moved far from the starting structure."]}, "run_times": {"this_property": ["r²SCAN single point, 2 runs (16 atoms): 6 s (48 k-points) and 13 s (180 k-points) on 4 vCPUs (AMD EPYC).", "r²SCAN single point with band energies (16 atoms, 48 k-points, bands at 87 k-points): 9 s on 16 vCPUs (AMD EPYC).", "r²SCAN single point with band energies (16 atoms, 48 k-points, bands at 11 k-points): 7 s on 4 vCPUs (AMD EPYC).", "r²SCAN+SOC single point with band energies (16 atoms, 48 k-points, with a search for the band edges over many further k-points): 21 s on 16 vCPUs (AMD EPYC).", "Together these used 9.7 vCPU-minutes."]}}